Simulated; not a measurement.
{"formula": "ZrP2S6", "space_group": "P4_2/m", "property": "point defect", "of": {"defect": "S vacancy", "site": ["S", "4j", 0.1807, 0.8405, 0]}, "method": {"name": "HSE06 supercell at one k-point, with the atoms held where r²SCAN left them after a search in PBEsol, and corrected for its size", "program": "VASP 6.6.1, with our DFT code for the band gap and the permittivities, and pydefect 0.10.1 for the correction", "known_error": "Seven anion vacancies' levels were 0.5 eV from measured ones on average."}, "notes": ["Charges from +2 to −2 were calculated, in a supercell of 54 atoms whose images lie 9.6 Å apart. There, at one mean-value k-point, away from Γ, VASP relaxed eleven defect structures with PBEsol, and then, with r²SCAN, the best at each charge that the defect held. A relaxation stops, often at its first step in the second functional, once it is predicted to gain under 4 meV more in the first or 8 meV in the second, and that gain is counted. One that runs out of steps may have up to 50 meV left. The size correction (after Kumagai and Oba) uses a static permittivity of 7.3 to 11.9 by axis. Of two sites it is on the one that is lowest at a charge of 0, by 0.19 eV in PBEsol. Its other charges were started only there, and on another site its levels may differ.", "The remaining notes are on the crystal's structure and ground state.", "The gap in r²SCAN is typically 20 to 30% too narrow, by our tests."], "caution": "Some of these results are doubtful; see the notes after them.", "structure": {"cell": {"a": 6.8, "c": 9.548}, "sites": [["Zr", "2e", 0, 0, 0.25], ["P", "4j", 0.0554, 0.3431, 0], ["S", "4j", 0.1807, 0.8405, 0], ["S", "8k", 0.207, 0.3066, 0.1791]], "relaxed_in": "r²SCAN", "starting_structure": "a calculated one from the Materials Project"}, "values": {"host_band_gap_eV": 2.5, "stable_charges": [1, 0], "transition_levels": [{"charges": "+1/0", "above_valence_band_eV": 0.36, "below_conduction_band_eV": 2.15}]}, "ground_state": {"method": "r²SCAN", "program": "our DFT code", "energy_above_hull_meV_per_atom": 0, "magnetic_order": "none"}, "notes_on_the_results": {"notes": ["From another starting structure this defect rearranged the whole cell, so a lower form exists, its energies are upper limits, and its levels may be wrong.", "VASP then ran HSE06 on five of the defect's structures and on the perfect cell, with the atoms held. Those are the states that were stable in r²SCAN or might become so, and the hybrid hasn't tested any other charge. The valence-band top is the perfect cell's highest level, moved by r²SCAN's step from its k-point to the true top, and the gap of 2.5 eV is HSE06's by our DFT code.", "As the Fermi level rises through the gap, the defect's charge goes from +1 to 0. (+1/0) lies 0.36 eV above the valence-band top and 2.15 eV below the conduction-band bottom. No negative state was found to be stable in the gap (though the crossing (0/−1) lies only 0.21 eV inside the conduction band).", "Counting from the valence-band top, the study from r²SCAN's energies, in the same gap, has (+1/0) at 0.40 eV.", "At a charge of 0, its nearest P (at first 2.03 Å away) moves about 0.4 Å inwards. At a charge of +1, with one unpaired electron and 77% of the atoms' spin on one P and two S, its nearest P (at first 2.03 Å away) moves about 0.1 Å inwards.", "HSE06 often makes so wide a gap too narrow, by a few tenths of an eV or, in the widest, by over 2 eV, so levels may lie further from one edge or both than is given, and one just inside the true gap may be missed.", "Another form of this crystal is 1 meV per atom lower, so this one may be unstable to a distortion that this supercell can't hold.", "The remark that a lower form exists rests on a run at a charge of −4, beyond the charges that were calculated here. So a further charge may be stable, but that doesn't show a lower form at any of these."]}, "run_times": {"this_property": ["Our DFT code, r²SCAN single point (18 atoms, 36 k-points): 9 s on 4 vCPUs (AMD EPYC).", "Our DFT code, HSE06 single point with band energies (18 atoms, 32 k-points, bands at 2 k-points): 99 s on 16 vCPUs (AMD EPYC).", "Our DFT code, r²SCAN single point with band energies (18 atoms, 54 k-points, bands at 4 k-points): 12 s on 4 vCPUs (AMD EPYC).", "Our DFT code, r²SCAN DFPT Γ-point phonons, permittivity and Born charges with their ground state (18 atoms, 36 k-points, further k-points of its own for the field's response): 63 s on 16 vCPUs (AMD EPYC).", "pydefect, finite-size charge corrections, 16 runs: 1 to 3 s each on 4 vCPUs, summing to 31 s.", "Its runs, timed or not, include those on the perfect crystal, and the semilocal search for the defect's structures."]}}